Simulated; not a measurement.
{"formula": "Ca2Au5Sn", "space_group": "I4mm", "property": "relaxed structure and formation energy", "method": {"name": "r²SCAN", "program": "dft", "known_error": "On alloys and other crystals with few anions or none in our tests, it missed measured formation enthalpies by 0.05 eV per atom and volumes by 1.5% on average. Its competing phases and elements may have used any of our builds. Put on one zero, their energies agreed within 0.13 meV per atom in nine of ten, but about one magnetic run in fifty ended in another state."}, "notes": ["The values with spin–orbit coupling rest on a further run, with no atom moved. All the others leave it out.", "The hull is built from a list of measured and predicted phases of these elements, in the same method. Most of those were relaxed by a learned potential and then loosely by DFT, which in a few left the potential's cell as it was.", "In our tests the cohesive energies of 22 transition metals missed by 0.4 eV per atom on average, and a compound carries its elements' errors in proportion.", "The states at the Fermi level are averaged over about 0.1 eV.", "A label such as Au1 counts that element's sites, in the structure's order.", "The formation energy is relative to fcc Ca, fcc Au and grey Sn.", "Our list of phases has no other structure of this formula, so none was compared.", "r²SCAN puts grey tin, the reference for Sn, about 0.1 eV per atom too far below white tin, the metal (against the real difference in Mehl et al., arXiv:2010.07168). So a metal's formation energy can be about 0.1 eV too high for each Sn atom, as our fit to measured intermetallics also finds, with a wide scatter. That changes its energy above the hull only where elemental Sn is a competing phase."], "caution": "Some of these results are doubtful; see the notes after them.", "values": {"formation_energy_eV_per_atom": -0.513, "energy_above_hull_meV_per_atom": 120, "cohesive_energy_eV_per_atom": 3.58, "band_gap_eV": 0.0, "states_at_fermi_level_per_eV_per_atom": 0.38, "unenhanced_sommerfeld_coefficient_mJ_per_K2_per_mol_of_atoms": 0.9, "density_g_per_cm3": 10.89, "volume_Å3_per_atom": 22.56, "magnetic_order": "none", "formation_energy_with_spin_orbit_eV_per_atom": -0.503, "band_gap_with_spin_orbit_eV": 0.0, "states_at_fermi_level_with_spin_orbit_per_eV_per_atom": 0.39, "dimensions_of_bonding": 3, "is_polar": true, "nearest_neighbours_Å": {"Au–Sn": 2.73, "Ca–Au": 3.11}, "neighbours": {"Ca": "10 Au (4 at 3.11, 4 at 3.16 and 2 at 3.32 Å) and 2 Sn at 3.60 Å [2 more Sn at 4.28 Å]", "Au1": "1 Sn at 2.73 Å, 8 Au (4 at 2.88 and 4 at 3.37 Å) and 4 Ca at 3.32 Å", "Au2": "1 Sn at 2.77 Å, 4 Au (2 at 2.84, 1 at 2.88 and 1 at 3.37 Å) and 4 Ca (2 at 3.11 and 2 at 3.16 Å)", "Sn": "5 Au (1 at 2.73 and 4 at 2.77 Å) and 4 Ca at 3.60 Å [4 more Ca at 4.28 Å]"}, "lowest_mixture_of_other_formulas": [{"formula": "Ca2Au7", "space_group": "Cmcm", "share_of_atoms": 0.482, "formation_energy_eV_per_atom": -0.571, "structure_is_by_analogy": true}, {"formula": "Ca4Au10Sn3", "space_group": "Cmce", "share_of_atoms": 0.304, "formation_energy_eV_per_atom": -0.61, "structure_is_by_analogy": true}, {"formula": "CaAuSn", "space_group": "Pnma", "share_of_atoms": 0.214, "formation_energy_eV_per_atom": -0.802, "structure_is_from": "the Materials Project"}], "energy_above_that_mixture_meV_per_atom": 120}, "structure": {"cell": {"a": 6.634, "c": 8.2}, "sites": [["Ca", "4b", 0, 0.5, 0], ["Au", "2a", 0, 0, -0.0027], ["Au", "8c", 0.2141, 0.2141, 0.7458], ["Sn", "2a", 0, 0, 0.3298]], "relaxed_in": "r²SCAN", "before_relaxation": {"source": "a calculated one from the Alexandria database", "space_group": "I4mm", "cell": {"a": 6.691, "c": 7.888}, "sites": [["Ca", "4b", 0, 0.5, 0], ["Au", "2a", 0, 0, 0.0201], ["Au", "8c", 0.2189, 0.2189, 0.7471], ["Sn", "2a", 0, 0, 0.3888]]}}, "notes_on_the_results": {"notes": ["DFT reaches this structure both by itself and after a learned potential has taken the relaxation's first steps. No distortion of lower symmetry was looked for, except any that an order of spins or orbitals brings, so the crystal may be unstable against one.", "The crystal's relaxation moved far from the starting structure.", "No lower state came from starting with parallel spins."]}, "run_times": {"relaxation_and_ground_state": ["The learned potential PET-MAD, first guess at the structure, which DFT may not use (8 atoms): 12 s on 4 vCPUs (AMD EPYC).", "r²SCAN single point, 6 runs (8 atoms): from 13 s (192 k-points, light settings) to 33 s (8×8×8 k-mesh) on 4 vCPUs (Intel Xeon), summing to 2.4 min.", "r²SCAN relaxation, 2 runs (8 atoms): 31 s (192 k-points, 6 steps) and 43 s (5×5×5 k-mesh, 8 steps) on 4 vCPUs (Intel Xeon).", "r²SCAN single point with band energies (8 atoms, 7×7×7 k-mesh, bands at 114 k-points): 70 s on 4 vCPUs (Intel Xeon).", "r²SCAN single point with density of states (8 atoms, 5×5×5 k-mesh, 10×10×10 k-mesh for the density of states): 41 s on 4 vCPUs (Intel Xeon).", "r²SCAN+SOC single point with density of states (8 atoms, 5×5×5 k-mesh, 10×10×10 k-mesh for the density of states): 26 s on 16 vCPUs (AMD EPYC).", "Together these used 30 vCPU-minutes."]}}